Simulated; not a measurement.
{"formula": "K4Pu3ZrSe8", "space_group": "R-3m", "property": "electric field gradients and quadrupole couplings", "method": {"name": "r²SCAN+rVV10", "program": "dft", "known_error": "In our tests on 74 crystals, none a known magnet or with a U, 83 quadrupole couplings lay typically 10% from the measured ones, but small ones can be far off, and in four salts with nearly degenerate d orbitals Fe's Mössbauer splittings were mostly 1.6 to 3 times too large."}, "notes": ["The gradients are for atoms at rest. Vzz is the tensor's principal value of largest size. A coupling is the size of eQVzz/h, for the isotope's tabulated quadrupole moment Q (Stone, IAEA, INDC(NDS)-0833, 2021). A site's number counts its element's sites in the structure's order.", "Spin–orbit coupling is left out, which can move the gradients at and beside Pu. In our tests it moved some heavy elements' by next to nothing, and Bi's in Bi₂Se₃ by over half.", "The gradients are those of the magnetic state, whose order, uneven filling of the orbitals or slight distortion can give a site a gradient or an asymmetry that the structure's symmetry forbids. Where it makes a site's atoms differ, the largest is given. An NQR line leaves out the hyperfine field of that order, which would split it.", "The remaining notes are on the crystal's structure and ground state.", "A partly filled 5f shell has several states in r²SCAN, and a calculation can end in one that is up to 0.1 eV per atom above the lowest, with another gap and another ranking of the magnetic orders. In our tests, r²SCAN's volumes for metals with moments on plutonium ran from 6% too small to 10% too large.", "The ground state's moments on plutonium are the spins alone, without the orbital moments that spin–orbit coupling brings. The real moments on plutonium, and their order, may be quite different, and in many such metals they vanish.", "DFT can miss strong correlation in the 5f bands of plutonium, so the real states at the Fermi level may be quite different.", "r²SCAN+rVV10 can give a metal moments that are too large, or that the real one lacks, and can choose the wrong order."], "caution": "Some of these results are doubtful; see the notes after them.", "values": {"sites": {"K1": {"Vzz_1e21_V_per_m2": -0.97, "asymmetry": 0.0, "Vzz_axis": "along c", "isotope": "39K", "quadrupole_coupling_size_MHz": 1.42, "highest_NQR_line_MHz": 0.709}, "K2": {"Vzz_1e21_V_per_m2": -1.47, "asymmetry": 0.52, "Vzz_axis": "along c", "isotope": "39K", "quadrupole_coupling_size_MHz": 2.14, "highest_NQR_line_MHz": 1.12}, "Pu": {"Vzz_1e21_V_per_m2": null}, "Zr": {"Vzz_1e21_V_per_m2": -0.92, "asymmetry": 0.0, "isotope": "91Zr", "quadrupole_coupling_size_MHz": 3.91, "highest_NQR_line_MHz": 1.17}, "Se1": {"Vzz_1e21_V_per_m2": 0.93, "asymmetry": 0.0}, "Se2": {"Vzz_1e21_V_per_m2": 5.9, "asymmetry": 0.15}}}, "structure": {"cell": {"a": 8.433, "c": 22.571}, "sites": [["K", "3a", 0, 0, 0], ["K", "9e", 0.5, 0, 0], ["Pu", "9d", 0.5, 0, 0.5], ["Zr", "3b", 0, 0, 0.5], ["Se", "6c", 0, 0, 0.2386], ["Se", "18h", 0.1564, 0.8436, 0.5684]], "relaxed_in": "r²SCAN+rVV10", "starting_structure": "a calculated one from the Alexandria database"}, "ground_state": {"method": "r²SCAN+rVV10", "program": "dft", "energy_above_hull_meV_per_atom": 11, "magnetic_order": "ferromagnetic", "kind_of_order_is_decided_in_this_method": false}, "notes_on_the_results": {"notes": ["In 10²¹ V/m², Vzz comes out as +15.3 (asymmetry 0.40) at Pu. That isn't given as a value, since the f shell may be partly filled, and this calculation can't be relied on for which of its orbitals are filled.", "At Zr, Se1 and Se2, a coarser mesh of k-points may change the gradient by up to a quarter, or by 0.04 × 10²¹ V/m² where it is small.", "The remaining notes are on the crystal's structure and ground state.", "The magnetic order is undecided, since the lowest states are too close to rank with confidence.", "Spin–orbit coupling takes the ground state's density of states at the Fermi level from 0.55 to 0.85 per eV per atom. So large a change may come from a sharp peak, and is then unreliable."]}, "run_times": {"this_property": ["r²SCAN+rVV10 single point with electric field gradients, 2 runs (16 atoms, spin-polarised): 3.4 min (6×6×6 k-mesh) and 5.2 min (432 k-points) on 16 vCPUs (Intel Xeon)."]}}